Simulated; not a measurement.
{"property": "hyperfine couplings of a paramagnetic defect, as ESR and ENDOR would see them", "host": "β-Ga₂O₃", "formula": "Ga2O3", "defect": "Ge on a site of Ga next to an interstitial O", "symbol": "Ge_Ga–O_i", "charge": 0, "spin_S": "1/2", "lies_on": "site 1 of Ga's 2 kinds (4 O at a mean 1.84 Å in the crystal)", "method": "Every coupling is calculated by DFT, and not measured, in the plane-wave PAW program VASP 6.6.1 (a patched build), with the tensors as in Szász, Hornos, Marsman and Gali (Phys. Rev. B 88, 075202). Each is under its method's name: the screened hybrid HSE06; DD-PBE0, an unscreened hybrid with a share of 1/ε∞ = 0.265 of exact exchange (with ε∞ from r²SCAN in our DFT code); the meta-GGA r²SCAN; or the GGA PBEsol. With less exact exchange a trapped carrier tends to spread further. The cell has 170 sites, on r²SCAN's lattice from our DFT code, with the Γ point alone, a cutoff of 405 eV and the PAW files Ga_d_GW, Ge_d_GW and O. The starting structure and the spin came from an earlier search over sites, shapes and spins, in r²SCAN and HSE06 in our DFT code. HSE06 relaxed it at that spin, aiming at forces under 0.05 eV/Å. Each method was then made self-consistent at that one structure and spin, from HSE06's orbitals. The contact term includes VASP's perturbative term for the core's polarisation at O, which VASP finds with a GGA's potential in every method. It leaves out the frozen core's polarisation at Ga and Ge. The calculation is scalar-relativistic, with no spin–orbit coupling, and so has no g shift and no orbital term. It has no vibrations either. Nuclear spins, moments and abundances are from EasySpin's table, after Stone (IAEA INDC(NDS)-0658 and 0650).", "lab_check": "For nuclei other than transition-metal guests' own, the method passed its check against 73 measured couplings of 45 centres: HSE06's median error in a coupling's size was 7%, with 65 within 30%. DD-PBE0's was 7%, r²SCAN's 10% and PBEsol's 19%. HSE06's median error in 16 measured quadrupole couplings' sizes was 8%, and 58 of 71 centres had the point group of their source's model. Signs weren't checked, and many of the measured values were read from abstracts or from others' tables. Another 8 measured centres have no finished calculation.", "known_error": "In tests in HSE06 on a few centres, the largest coupling of the atom with the most spin changed by up to 7% in a cell twice as large (5 centres, in SiC, AlN, Si₃N₄ and HfO₂), by up to 3% with a higher cutoff and finer grids (9 centres), and by under 1% when relaxed further (10). In the first two of those tests, weaker couplings changed by up to 11% and 6%. All of those were at the Γ point. For five more centres in smaller cells of InGaZnO₄, In₂O₃ and ZnO, three of them at a mean-value point, the higher cutoff and finer grids changed none by over 4%. In narrower gaps the spin reaches further, and the errors are larger: for Se⁺ in Si, in PBEsol, 512 sites on a mesh changed the nearest Si's coupling by about 20%, and a weaker one by over a factor of two. Each PAW file was tested on a few small radicals or free ions, against all-electron X2C in PySCF in the same functional, with the coupling's operator by our own code. Each isotope below has VASP's error in a for the worst test with s-like spin, and for the worst with pure p or d spin, whose a comes from polarisation alone, where there was such a test. Those errors are percentages of the all-electron HSE06 value, and a positive one lies on the side away from zero. With p or d spin, much of r²SCAN's and PBEsol's difference from HSE06 in a is this error in the core's treatment, so b and the atoms' spins compare the functionals more fairly. The field gradients weren't tested in that way. Quadrupole couplings of B, Zn, Ga, Ge and In may be somewhat off. Searching 61 defects again, with three times the random moves, found a lower state at 7 of their 183 stable charges (4%).", "definitions": "Couplings are for H = S·A·I, with the state's whole spin S, and include the sign of the isotope's magnetic moment. The isotropic part a is the contact term. The axial part b is half of the dipolar principal value of largest size, so an axial tensor has a + 2b along its axis and a − b across it. At g = 2, 28.0 MHz splits a line by 1 mT. Vzz is the electric field gradient's principal value of largest size, and η is |Vxx − Vyy|/|Vzz|. In the methods other than HSE06, b and Vzz are from the principal values whose axes lie nearest to HSE06's. An atom's spin is the net spin, in electrons, of all the space that is nearer to it than to any other atom, so a vacancy's is shared among its neighbours. The parts by angular momentum are those within its PAW sphere, which misses much of a diffuse orbital and can take in some of a neighbour's. Places are in Å from the defect's middle. They and the axes are in the Cartesian frame of the primitive cell below. A small v is a vacancy.", "notes": ["In the search this charge was never the lowest, at any Fermi level in the gap, so it would be seen only out of equilibrium, as after light or irradiation."], "structure_in_HSE06": {"in_words": "One Ge lies on a 4-fold site of Ga, with 5 O at 1.79 to 1.88 Å. One O lies between the sites, with 1 Ge at 1.88 Å, 2 Ga at 1.99 to 2.58 Å and 5 O at 2.00 to 2.53 Å. Those two atoms are 1.88 Å apart.", "atoms_as_element_x_y_z_spin": ["Ge 0.57 0.69 0.30 0.00", "O -0.57 -0.69 -0.30 0.61", "O 0.56 0.94 -1.48 0.02", "O 1.70 -0.66 0.68 0.03", "O -0.62 0.89 1.68 0.00", "O 1.58 2.19 0.65 0.00", "Ga 0.59 -2.18 0.32 0.00", "O -2.56 -0.70 -0.08 0.33", "O 0.51 -2.35 -1.53 0.02", "Ga 0.63 -0.74 -2.57 0.00", "O -0.67 -2.28 1.75 0.00", "Ga -2.63 -0.70 -1.94 -0.01"]}, "spin_on_all_atoms_by_element": {"HSE06": {"Ga": -0.01, "Ge": 0.0, "O": 1.01}, "DD-PBE0": {"Ga": -0.01, "Ge": 0.0, "O": 1.01}, "r²SCAN": {"Ga": -0.01, "Ge": 0.0, "O": 1.01}, "PBEsol": {"Ga": 0.0, "Ge": 0.0, "O": 1.0}}, "isotopes": {"¹⁷O": {"I": "5/2", "γ/2π_MHz/T": -5.774, "Q_barn": -0.0256, "natural_abundance_percent": 0.038, "tests_on_radicals": {"with s-like spin": {"all_electron_a_in_HSE06_MHz": -275, "VASP's_error_percent": {"HSE06": 3, "r²SCAN": 15, "PBEsol": 6}}, "with pure p spin": {"all_electron_a_in_HSE06_MHz": -58.8, "VASP's_error_percent": {"HSE06": 5, "r²SCAN": 69, "PBEsol": 19}}, "VASP's_error_in_b_in_HSE06_percent": 2}}, "⁷³Ge": {"I": "9/2", "γ/2π_MHz/T": -1.49, "Q_barn": -0.19, "natural_abundance_percent": 7.73, "tests_on_radicals": {"with s-like spin": {"all_electron_a_in_HSE06_MHz": -209, "VASP's_error_percent": {"HSE06": -3, "r²SCAN": -4, "PBEsol": 0}}, "with pure p spin": {"all_electron_a_in_HSE06_MHz": -60.2, "VASP's_error_percent": {"HSE06": -12, "r²SCAN": -18, "PBEsol": 1}}, "VASP's_error_in_b_in_HSE06_percent": -1}}, "⁶⁹Ga": {"I": "3/2", "γ/2π_MHz/T": 10.248, "Q_barn": 0.171, "natural_abundance_percent": 60.108, "tests_on_radicals": {"with s-like spin": {"all_electron_a_in_HSE06_MHz": 1783, "VASP's_error_percent": {"HSE06": -1, "r²SCAN": -3, "PBEsol": 0}}, "with pure p spin": {"all_electron_a_in_HSE06_MHz": -310, "VASP's_error_percent": {"HSE06": 22, "r²SCAN": 31, "PBEsol": 5}}, "VASP's_error_in_b_in_HSE06_percent": -2}}}, "about_the_shells": "No symmetry was imposed on the runs. The approximate point group has those of the crystal's operations that keep the nearby atoms within 0.07 Å (0.2 Å in a flexible network, if its bonds match), and the main spins and their couplings within 15%, in HSE06 or on a mesh if one was run. Spins and tensors are averaged over it, since the supercell and its k-point often have less symmetry than the defect. Where they split like nuclei by more than that, the group found is too low. A shell is the nuclei of one element that lie about as far from the defect's middle and whose principal values match within about 5% of the largest, by symmetry or by chance. Its values are their mean, and its place, neighbours and axis are those of one of them. Only the defect's own atoms, those with the most spin and the most strongly coupled are given, and none that lies nearly as close to the defect's image in the next cell. The values are for one frozen structure, whose spin can be gathered on fewer atoms than ESR finds. A real centre that hops or tunnels between like distortions shows their average, and one on another of the host's sites may differ.", "approximate_point_group": "C1", "shells": [{"nucleus": "¹⁷O", "count": 1, "role": "the defect's own and the one with the most spin in HSE06", "place_Å": "-0.57 -0.69 -0.30", "neighbours": "1 Ge at 1.88 Å, 1 Ga at 1.99 Å and 1 O at 2.00 Å", "spin_on_each_atom": {"HSE06": 0.61, "DD-PBE0": 0.616, "r²SCAN": 0.583, "PBEsol": 0.535}, "spin_in_its_sphere_in_HSE06": {"s": 0.017, "p": 0.523}, "isotropic_a_MHz": {"HSE06": -112, "DD-PBE0": -112, "r²SCAN": -138, "PBEsol": -84.0}, "core's_part_of_a_in_HSE06_MHz": 84.5, "axial_b_MHz": {"HSE06": -99.0, "DD-PBE0": -99.9, "r²SCAN": -95.1, "PBEsol": -85.1}, "principal_values_in_HSE06_MHz": [-310, -13.4, -11.8], "axis_of_b_in_HSE06": "0.93 -0.06 -0.37", "quadrupole_coupling_eQVzz/h_MHz": {"HSE06": -9.8, "DD-PBE0": -9.93, "r²SCAN": -9.07, "PBEsol": -7.97}, "η_in_HSE06": 0.43}, {"nucleus": "⁷³Ge", "count": 1, "role": "the defect's own", "place_Å": "0.57 0.69 0.30", "from_the_nearest_atom_with_the_most_spin_Å": 1.88, "neighbours": "5 O at 1.79 to 1.88 Å", "spin_on_each_atom": {"HSE06": -0.002, "DD-PBE0": -0.002, "r²SCAN": -0.002, "PBEsol": 0.0}, "spin_in_its_sphere_in_HSE06": {"s": -0.003, "p": -0.003, "d": 0.003}, "isotropic_a_MHz": {"HSE06": 9.68, "DD-PBE0": 9.75, "r²SCAN": 9.72, "PBEsol": 7.91}, "axial_b_MHz": {"HSE06": -0.34, "DD-PBE0": -0.34, "r²SCAN": -0.3, "PBEsol": -0.36}, "principal_values_in_HSE06_MHz": [10.1, 9.91, 9.0], "axis_of_b_in_HSE06": "0.22 0.93 0.28", "quadrupole_coupling_eQVzz/h_MHz": {"HSE06": -23.3, "DD-PBE0": -23.4, "r²SCAN": -22.2, "PBEsol": -22.5}, "η_in_HSE06": 0.24}, {"nucleus": "¹⁷O", "count": 1, "place_Å": "-2.56 -0.70 -0.08", "from_the_nearest_atom_with_the_most_spin_Å": 2.0, "neighbours": "3 Ga at 1.86 to 1.95 Å and 1 O at 2.00 Å", "spin_on_each_atom": {"HSE06": 0.326, "DD-PBE0": 0.323, "r²SCAN": 0.334, "PBEsol": 0.343}, "spin_in_its_sphere_in_HSE06": {"s": 0.012, "p": 0.284}, "isotropic_a_MHz": {"HSE06": -84.5, "DD-PBE0": -85.6, "r²SCAN": -93.3, "PBEsol": -61.0}, "core's_part_of_a_in_HSE06_MHz": 48.1, "axial_b_MHz": {"HSE06": -56.1, "DD-PBE0": -55.8, "r²SCAN": -56.9, "PBEsol": -56.3}, "principal_values_in_HSE06_MHz": [-197, -28.5, -28.2], "axis_of_b_in_HSE06": "1.00 0.03 -0.04", "quadrupole_coupling_eQVzz/h_MHz": {"HSE06": -1.15, "DD-PBE0": -1.18, "r²SCAN": -1.05, "PBEsol": -1.01}, "η_in_HSE06": 0.43}, {"nucleus": "⁶⁹Ga", "count": 1, "place_Å": "0.59 -2.18 0.32", "from_the_nearest_atom_with_the_most_spin_Å": 1.99, "neighbours": "5 O at 1.86 to 1.99 Å", "spin_on_each_atom": {"HSE06": -0.001, "DD-PBE0": -0.001, "r²SCAN": -0.002, "PBEsol": 0.0}, "spin_in_its_sphere_in_HSE06": {"s": -0.003, "p": -0.003, "d": 0.003}, "isotropic_a_MHz": {"HSE06": -52.3, "DD-PBE0": -52.3, "r²SCAN": -54.8, "PBEsol": -44.6}, "axial_b_MHz": {"HSE06": 2.08, "DD-PBE0": 2.09, "r²SCAN": 1.88, "PBEsol": 2.07}, "principal_values_in_HSE06_MHz": [-54.6, -54.1, -48.1], "axis_of_b_in_HSE06": "-0.37 0.88 -0.28", "quadrupole_coupling_eQVzz/h_MHz": {"HSE06": 30.6, "DD-PBE0": 30.7, "r²SCAN": 30.1, "PBEsol": 30.4}, "η_in_HSE06": 0.18}, {"nucleus": "⁶⁹Ga", "count": 1, "place_Å": "-2.63 -0.70 -1.94", "from_the_nearest_atom_with_the_most_spin_Å": 2.64, "neighbours": "4 O at 1.83 to 1.86 Å", "spin_on_each_atom": {"HSE06": -0.005, "DD-PBE0": -0.005, "r²SCAN": -0.004, "PBEsol": -0.003}, "spin_in_its_sphere_in_HSE06": {"s": -0.002, "p": -0.004}, "isotropic_a_MHz": {"HSE06": -36.8, "DD-PBE0": -36.7, "r²SCAN": -39.4, "PBEsol": -34.6}, "axial_b_MHz": {"HSE06": -0.68, "DD-PBE0": -0.69, "r²SCAN": -0.85, "PBEsol": -0.54}, "principal_values_in_HSE06_MHz": [-38.1, -36.7, -35.4], "quadrupole_coupling_eQVzz/h_MHz": {"HSE06": 25.5, "DD-PBE0": 25.5, "r²SCAN": 25.1, "PBEsol": 24.9}, "η_in_HSE06": 0.3}, {"nucleus": "⁶⁹Ga", "count": 1, "place_Å": "-2.57 -2.27 1.07", "from_the_nearest_atom_with_the_most_spin_Å": 2.9, "neighbours": "6 O at 1.94 to 2.10 Å", "spin_on_each_atom": {"HSE06": -0.004, "DD-PBE0": -0.004, "r²SCAN": -0.004, "PBEsol": -0.003}, "spin_in_its_sphere_in_HSE06": {"s": -0.002, "p": -0.003, "d": -0.001}, "isotropic_a_MHz": {"HSE06": -24.9, "DD-PBE0": -24.8, "r²SCAN": -26.7, "PBEsol": -23.5}, "axial_b_MHz": {"HSE06": -0.52, "DD-PBE0": -0.53, "r²SCAN": -0.67, "PBEsol": -0.47}, "principal_values_in_HSE06_MHz": [-26.0, -24.7, -24.1], "axis_of_b_in_HSE06": "0.10 -0.67 0.74", "quadrupole_coupling_eQVzz/h_MHz": {"HSE06": 12.2, "DD-PBE0": 12.3, "r²SCAN": 11.8, "PBEsol": 11.8}, "η_in_HSE06": 0.86}, {"nucleus": "⁶⁹Ga", "count": 1, "place_Å": "-2.60 0.85 1.07", "from_the_nearest_atom_with_the_most_spin_Å": 2.89, "neighbours": "6 O at 1.93 to 2.07 Å", "spin_on_each_atom": {"HSE06": -0.004, "DD-PBE0": -0.004, "r²SCAN": -0.004, "PBEsol": -0.003}, "spin_in_its_sphere_in_HSE06": {"s": -0.001, "p": -0.003, "d": -0.001}, "isotropic_a_MHz": {"HSE06": -23.9, "DD-PBE0": -23.8, "r²SCAN": -25.1, "PBEsol": -21.4}, "axial_b_MHz": {"HSE06": -0.53, "DD-PBE0": -0.54, "r²SCAN": -0.68, "PBEsol": -0.5}, "principal_values_in_HSE06_MHz": [-25.0, -23.6, -23.1], "axis_of_b_in_HSE06": "0.06 0.67 0.74", "quadrupole_coupling_eQVzz/h_MHz": {"HSE06": -12.0, "DD-PBE0": -12.1, "r²SCAN": -11.6, "PBEsol": -11.3}, "η_in_HSE06": 0.45}, {"nucleus": "¹⁷O", "count": 1, "place_Å": "1.70 -0.66 0.68", "from_the_nearest_atom_with_the_most_spin_Å": 2.47, "neighbours": "1 Ge at 1.80 Å and 2 Ga at 1.92 to 1.94 Å", "spin_on_each_atom": {"HSE06": 0.026, "DD-PBE0": 0.026, "r²SCAN": 0.028, "PBEsol": 0.031}, "spin_in_its_sphere_in_HSE06": {"s": 0.001, "p": 0.023}, "isotropic_a_MHz": {"HSE06": -9.79, "DD-PBE0": -9.88, "r²SCAN": -10.9, "PBEsol": -9.87}, "core's_part_of_a_in_HSE06_MHz": 3.81, "axial_b_MHz": {"HSE06": -5.18, "DD-PBE0": -5.14, "r²SCAN": -5.53, "PBEsol": -5.68}, "principal_values_in_HSE06_MHz": [-20.2, -4.65, -4.56], "axis_of_b_in_HSE06": "0.79 0.04 0.61", "quadrupole_coupling_eQVzz/h_MHz": {"HSE06": 6.46, "DD-PBE0": 6.45, "r²SCAN": 6.28, "PBEsol": 6.33}, "η_in_HSE06": 0.56}], "agreement_between_methods": {"about": "Each is against HSE06. The overlap is 1 − Σ|s − s′|/Σ(|s| + |s′|) over all atoms, and is 1 where their spins are the same. The counts and the mean are over the shells above that have a principal value of 5 MHz or more in HSE06, and the mean is of the changes' sizes, in the principal value whose axis lies nearest to that of HSE06's largest. DD-PBE0 has nearly HSE06's share of exact exchange in this host, so their agreement is little test.", "DD-PBE0": {"overlap_of_the_atoms'_spins": 0.99, "shells_with_the_same_sign_of_a": "8 of 8", "same_strongest_shell": true, "mean_change_in_the_largest_principal_value_percent": 0}, "r²SCAN": {"overlap_of_the_atoms'_spins": 0.97, "shells_with_the_same_sign_of_a": "8 of 8", "same_strongest_shell": true, "mean_change_in_the_largest_principal_value_percent": 6}, "PBEsol": {"overlap_of_the_atoms'_spins": 0.93, "shells_with_the_same_sign_of_a": "8 of 8", "same_strongest_shell": true, "mean_change_in_the_largest_principal_value_percent": 11}}, "host_crystal": {"space_group": "C2/m", "primitive_cell_Å": ["0.0000 3.0398 0.0000", "-1.3888 0.0000 5.6410", "6.1283 -1.5199 0.0022"], "supercell_matrix": [[-2, -2, -1], [-4, 1, 0], [1, -1, -2]], "nearest_image_Å": 12.6}, "run_times": ["a rough start in PBEsol or PBEsol+U, an HSE06 relaxation, and the couplings in HSE06 and then in the three other methods, in VASP (171 atoms): 7,076 s on 32 vCPUs (AMD EPYC)."]}